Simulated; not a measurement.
{"formula": "MgGaRhO4", "space_group": "Imma", "property": "band gap", "method": {"name": "HSE06, without phonons or spin–orbit coupling, but for the values that name the coupling", "program": "dft"}, "notes": ["If this gap lies between the filled and the empty d levels of Rh, excitations within that shell can absorb light far below it.", "Coordinates of k are in the reciprocal axes of the conventional cell."], "values": {"band_gap_eV": 2.58, "gap_type": "direct", "valence_top_at": "zone-boundary point k = (0, 0, 1)", "conduction_bottom_at": "zone-boundary point k = (0, 0, 1)", "least_direct_gap_eV": 2.58, "band_gap_with_spin_orbit_eV": 2.59}, "structure": {"cell": {"a": 5.859, "b": 5.975, "c": 8.351}, "sites": [["Mg", "4c", 0.25, 0.25, 0.25], ["Ga", "4e", 0, 0.25, 0.637], ["Rh", "4a", 0, 0, 0], ["O", "8h", 0, 0.0114, 0.2457], ["O", "8i", 0.2409, 0.25, 0.0006]], "relaxed_in": "r²SCAN", "starting_structure": "a calculated one from the Alexandria database"}, "ground_state": {"method": "r²SCAN", "program": "dft", "energy_above_hull_meV_per_atom": 0, "band_gap_eV": 1.06, "magnetic_order": "none"}, "notes_on_the_results": {"notes": ["The gap with spin–orbit coupling is HSE06's, plus the 0.01 eV that the coupling adds to the gap in r²SCAN on this structure."], "on_the_method": {"known_error": "In our tests on 13 compounds of Ru, Rh or Os without moments, to which it gave under 2.3 eV, HSE06's gap was always wider than the measured one, by 0.35 eV on average."}}, "run_times": {"this_property": ["HSE06 single point with band energies (14 atoms, 5×5×5 k-mesh, bands at 2 k-points): 26 s on 16 vCPUs (AMD EPYC).", "r²SCAN+SOC single point with band energies (14 atoms, 4×4×4 k-mesh, with a search for the band edges over many further k-points): 11 s on 16 vCPUs (AMD EPYC).", "Together these used 9.9 vCPU-minutes.", "Of these, the runs added for a study of the band edges with spin–orbit coupling (methods run: r²SCAN+SOC) used 2.9 vCPU-minutes.", "A calculation may also rest on runs that weren't added for it."]}}